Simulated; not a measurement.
{"formula": "RaPb2S3", "space_group": "Immm", "property": "refractive index and optical absorption", "method": {"name": "r²SCAN with spin–orbit coupling, by independent particles, with the shift that would give HSE06's gap without the coupling, and without excitons, local fields or phonons", "program": "dft", "known_error": "In our tests it missed 15 measured gaps of compounds of Tl, Pb or Bi by 0.4 eV on average, mostly too low, and eight refractive indices were 4% too high."}, "notes": ["Each transition is smeared by 0.1 eV, which limits how well an onset is placed.", "The remaining notes are on the crystal's structure and ground state.", "Nearly all the compounds of Ra from which the hull is built are copies of like elements' compounds, so a missing competing phase is likelier than usual.", "Without spin–orbit coupling, the gap in r²SCAN+rVV10 of a compound of Pb, Bi or Po can be far wider than the real one, as it is in PbTe and Bi₂Te₃.", "With spin–orbit coupling a gap in r²SCAN+rVV10 is usually too narrow, so it needn't be nearer the real one than the gap without."], "values": {"refractive_index_at_long_wavelengths": 3.08, "electronic_permittivity": 9.46, "refractive_index_at_589_nm": 3.8, "refractive_index_at_589_nm_by_polarisation": {"along a": 3.71, "along b": 4.12, "along c": 3.61}, "birefringence_at_long_wavelengths": 0.196, "birefringence_at_589_nm": 0.506, "abbe_number": null, "onset_of_direct_absorption_at_1_per_μm_eV": 1.63, "onset_above_band_gap_eV": 0.16, "onset_of_direct_absorption_at_10_per_μm_eV": 2.01, "direct_absorption_at_589_nm_per_μm": 14, "efficiency_of_an_ideal_solar_cell_0.5_μm_thick_by_direct_absorption_percent": 26.5}, "structure": {"cell": {"a": 4.325, "b": 6.194, "c": 13.119}, "sites": [["Ra", "2a", 0, 0, 0], ["Pb", "4i", 0, 0, 0.333], ["S", "2d", 0.5, 0, 0.5], ["S", "4j", 0.5, 0, 0.1809]], "relaxed_in": "r²SCAN+rVV10", "starting_structure": "a guess, made by putting other elements into another crystal's structure, with its cell estimated from like compounds, by learned potentials and a fit to DFT's volumes"}, "ground_state": {"method": "r²SCAN+rVV10", "program": "dft", "energy_above_hull_meV_per_atom": 27, "magnetic_order": "none"}, "notes_on_the_results": {"notes": ["Every transition is moved up by 0.32 eV, which without the coupling would make the least direct gap 2.26 eV, as in HSE06. The coupling narrows r²SCAN's least direct gap by 0.69 eV, to 1.25 eV, which the shift makes 1.57 eV. It narrows r²SCAN's band gap by 0.68 eV, and the same change turns the 2.15 eV in HSE06 into 1.48 eV.", "Some polarisation reaches 1 per μm at 1.59 eV, and at 1.68 eV all of them do, a spread of 0.09 eV. By axis, it is first reached at 1.68 eV along a, 1.59 eV along b and 1.68 eV along c.", "Up to 9 eV, the mean ε₂, smoothed by 0.1 eV, has a peak of 16 at 3.2 eV.", "Light of 589 nm lies above the direct gap, so the index there is the real part of a complex one, which we haven't tested and which can change fast with the wavelength. The mean index doesn't rise from 656 nm to 486, where it is 3.80 and 3.73, so it has no Abbe number.", "Sunlight (AM1.5G) offers 29.9 mA/cm² above the band gap of 1.48 eV, of which a film 500 nm thick on a mirror, with no reflection at its front, absorbs 24.6 by direct transitions. With only the radiative loss of a perfect absorber with that gap, a film's efficiency would be 26.5%.", "Without the coupling, by the same functional and shift, absorption would reach 1 per μm at 2.26 eV, which is 0.11 eV above its band gap of 2.15 eV; the spread between polarisations would be 0.34 eV; the index at 589 nm would be 3.41; a film's efficiency would be 16.0%."]}, "run_times": {"this_property": ["r²SCAN single point, 2 runs (6 atoms): 4 s (48 k-points) and 8 s (240 k-points) on 4 vCPUs (Intel Xeon).", "r²SCAN single point with band energies, 2 runs (6 atoms, 48 k-points): 6 s (bands at 32 k-points) and 9 s (bands at 80 k-points) on 4 vCPUs (Intel Xeon).", "HSE06 single point with band energies (6 atoms, 48 k-points, bands at 5 k-points): 17 s on 16 vCPUs (Intel Xeon).", "r²SCAN+SOC single point with band energies (6 atoms, 48 k-points, with a search for the band edges over many further k-points): 55 s on 16 vCPUs (Intel Xeon).", "r²SCAN+SOC single point with independent-particle optics (6 atoms, 135 k-points, 8,640-point k-mesh for the optics, 74 empty bands): 24 min on 32 vCPUs (Intel Xeon).", "r²SCAN single point with independent-particle optics (6 atoms, 135 k-points, 8,640-point k-mesh for the optics, 37 empty bands): 4.1 min on 16 vCPUs (Intel Xeon).", "r²SCAN single point with independent-particle optics (6 atoms, 120 k-points, 37 empty bands, k·p interpolation between the k-points): 1.8 min on 4 vCPUs (Intel Xeon).", "Together these used 14 vCPU-hours."]}}